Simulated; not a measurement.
{"formula": "TbSF", "space_group": "P4/nmm", "property": "Seebeck coefficient against doping and temperature", "of": {"carriers": "electrons"}, "method": {"name": "Boltzmann equation at a constant relaxation time, on r²SCAN's bands with spin–orbit coupling", "program": "VASP 6.6.1 and BoltzTraP2 26.3.1", "known_error": "In our only tests with gaps over 1 eV in r²SCAN, on three oxides and TiCoSb, whose gaps reach 2.2 eV, it fell short of all 14 measured coefficients, typically by a third."}, "notes": ["The bands are VASP's, with its own PAW files, since our DFT code can't give spin–orbit coupling with the PAW files that we made to hold 4f in the core. So their gap without the coupling can differ from the ground state's.", "BoltzTraP2 interpolated the bands from 112 k-points that symmetry leaves distinct, and misses further points near the edges by about 2 meV.", "Each mass is that of one parabolic band with as many electrons and the same conductivity or Seebeck coefficient.", "The values without an axis are for grains of all orientations side by side.", "While one sign of carrier conducts, the coefficient depends on how the relaxation time changes with energy, and not on its length. The second set of values has scattering in proportion to the density of states, which in doped crystals missed measurements by more, nearly always falling short, and sometimes had the wrong sign.", "The highest power factor is sought among the dopings of 10¹⁷ to 10²¹ per cm³ that give the coefficient the carriers' own sign, and leave the Fermi level within 0.5 eV of the gap.", "Doping only moves the Fermi level in the static crystal's bands, which is crude at 10²¹ per cm³. Phonon drag and polarons are left out, and whether the crystal can be so doped or so heated isn't calculated.", "The remaining notes are on the crystal's structure and ground state.", "Tb is calculated as trivalent, with its 4f electrons held in the core, so their moment and levels are left out. Its PAW file is pslibrary's, regenerated with an added f projector that was set by agreement with VASP.", "Tb's filled 4f level can really lie above the anions' bands, and narrow the gap greatly.", "The gap in r²SCAN is typically 20 to 30% too narrow, by our tests."], "caution": "Some of these results are doubtful; see the notes after them.", "values": {"net_doping_per_cm3": [1e+18, 1e+19, 1e+20, 1e+21], "seebeck_coefficient_microvolt_per_K": {"300 K": [-386, -197, -60, null], "600 K": [-476, -281, -111, null], "900 K": [-529, -332, -151, null]}, "seebeck_coefficient_with_scattering_by_density_of_states_microvolt_per_K": {"300 K": [-338, -156, -39, null], "600 K": [-429, -236, -78, null], "900 K": [-481, -285, -111, null]}, "seebeck_coefficient_by_axis_microvolt_per_K": {"a": {"300 K": [-386, -197, -60, null], "600 K": [-476, -281, -111, null], "900 K": [-529, -333, -152, null]}, "c": {"300 K": [-387, -198, -60, null], "600 K": [-476, -281, -111, null], "900 K": [-528, -331, -148, null]}}, "conductivity_over_relaxation_time_1e18_per_ohm_m_s": {"300 K": [0.072, 0.72, 7.0, null], "600 K": [0.071, 0.71, 6.9, null], "900 K": [0.07, 0.69, 6.8, null]}, "conductivity_over_relaxation_time_by_axis_1e18_per_ohm_m_s": {"a": {"300 K": [0.093, 0.93, 9.0, null], "600 K": [0.091, 0.91, 8.9, null], "900 K": [0.09, 0.9, 8.8, null]}, "c": {"300 K": [0.03, 0.3, 2.9, null], "600 K": [0.03, 0.3, 2.9, null], "900 K": [0.029, 0.29, 2.8, null]}}, "undoped_seebeck_coefficient_microvolt_per_K": {"900 K": -435}, "undoped_seebeck_coefficient_with_scattering_by_density_of_states_microvolt_per_K": {"900 K": -866}, "undoped_seebeck_coefficient_by_axis_microvolt_per_K": {"a": {"900 K": -396}, "c": {"900 K": -720}}, "undoped_conductivity_over_relaxation_time_1e18_per_ohm_m_s": {"900 K": 0.00026}, "undoped_conductivity_over_relaxation_time_by_axis_1e18_per_ohm_m_s": {"a": {"900 K": 0.00034}, "c": {"900 K": 9.1e-05}}, "undoped_carriers_of_each_sign_per_cm3": {"900 K": 2700000000000000.0}, "fermi_level_above_the_conduction_band_bottom_eV": {"300 K": [-0.05, 0.02, 0.17, null], "600 K": [-0.16, -0.03, 0.16, null], "900 K": [-0.28, -0.1, 0.14, null]}, "conductivity_mass_in_electron_masses": {"300 K": [0.39, 0.39, 0.4, null], "600 K": [0.4, 0.4, 0.41, null], "900 K": [0.41, 0.41, 0.41, null]}, "seebeck_mass_in_electron_masses": {"300 K": [0.43, 0.44, 0.44, null], "600 K": [0.44, 0.44, 0.44, null], "900 K": [0.44, 0.44, 0.44, null]}, "highest_power_factor_over_relaxation_time_1e10_W_per_m_K2_s": {"300 K": 3.1, "600 K": 8.7, "900 K": 16}, "doping_at_that_power_factor_per_cm3": {"300 K": 2e+19, "600 K": 7e+19, "900 K": 1e+20}, "seebeck_coefficient_at_that_power_factor_microvolt_per_K": {"300 K": -134, "600 K": -133, "900 K": -133}, "gap_of_these_bands_eV": 1.63}, "structure": {"origin_choice": 2, "cell": {"a": 3.791, "c": 6.813}, "sites": [["Tb", "2c", 0.25, 0.25, 0.2265], ["S", "2c", 0.25, 0.25, 0.6459], ["F", "2a", 0.75, 0.25, 0]], "relaxed_in": "r²SCAN", "starting_structure": "a measured one from the Crystallography Open Database"}, "ground_state": {"method": "r²SCAN", "program": "our DFT code", "energy_above_hull_meV_per_atom": 0, "magnetic_order_without_4f_moments": "none"}, "notes_on_the_results": {"notes": ["The bands have a gap of 1.63 eV, against a gap of 1.71 eV without spin–orbit coupling. The 4f electrons of Tb are held in the core. That leaves out their moments, which would scatter the carriers, and their levels, which may lie in the gap and trap them.", "Within 0.3 eV of their bottom, the conduction bands have minima at Γ (one valley).", "The undoped values hang on the gap, and the coefficient above all on the assumption that electrons and holes have the same relaxation time. At 900 K they hold only for a perfect crystal, since a real one's defects can outnumber so few carriers. At 900 K the coefficient can be tens of μV/K off, since the sums count no state over 18 kT from the Fermi level. At 300 and 600 K the gap is too wide for the sums to give them.", "A null Seebeck coefficient at one doping is where the Fermi level would lie over 0.5 eV beyond the gap, which wasn't calculated."]}, "run_times": {"this_property": ["VASP, r²SCAN single point, 2 runs (6 atoms): 18 s (75 k-points, light settings) and 55 s (192 k-points) on 4 vCPUs (AMD EPYC).", "VASP, r²SCAN single point with band energies (6 atoms, 100 k-points, bands at 92 k-points): 2.2 min on 4 vCPUs (AMD EPYC).", "VASP, r²SCAN+SOC single point with band energies, 3 runs (6 atoms, 100 k-points): from 6.4 min (bands at 38 k-points) to 7.4 min (bands at 50 k-points) on 4 vCPUs (AMD EPYC), summing to 21 min.", "BoltzTraP2, band interpolation and Boltzmann transport (6 atoms, 5 bands, 112 irreducible k-points): 4 s on 4 vCPUs (AMD EPYC).", "BoltzTraP2, band interpolation and search for valleys (6 atoms, 5 bands, 112 irreducible k-points): 2 s on 4 vCPUs (AMD EPYC).", "Together these used 98 vCPU-minutes."]}}